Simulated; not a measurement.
{"material": "amorphous Ge₂₃Te₄₁S₃₆", "family": "selector and phase-change alloys", "design": {"base": "Te", "second": "Ge", "second_percent": 23, "third": "S", "third_percent": 36, "fourth": null, "fourth_percent": 0}, "nominal_atomic_percent": {"Ge": 23.0, "S": 36.0, "Te": 41.0}, "method": "One cell of this glass, which learned potentials quenched from the melt and DFT then relaxed. One cell's values scatter about the glass's. The melts were cooled under a load, which was chosen to bring six trial glasses near their measured densities. So fast a quench leaves more disorder than a real glass has, and the composition may really crystallise or unmix. VASP then calculated the cells in r²SCAN+rVV10 at one k-point, without spin. A cell counts as relaxed if no force is over 0.15 eV/Å. A learned potential proposes how the ions follow a strain or a field, and directions in which it slides are pinned. That can leave one cell's modulus a fifth too high. The moduli are Voigt's averages, an upper bound. Neighbours are counted within 0.4 Å of the sum of their covalent radii but not across four-membered rings, and their means are over the atoms. The mean bond length averages each kind of bond's median. The formation energy is from the elements' crystals and molecules, whose runs had their own cutoff and k-meshes, with no correction. The electrons' responses are plain r²SCAN's. The spectrum is of independent electrons on a finer mesh, with the empty bands raised by HSE06's shift. Tauc's line is fitted where α is 100,000 to 400,000 per cm. The index is at 1550 nm, from that spectrum alone. The index leaves out the defects' absorption, below the Tauc gap or under 0.25 eV in r²SCAN. A nearly gapless cell's index can be a fifth from the others'.", "check_against_measurements": {"summary": "Against measurements on chalcogenide films and glasses, this method's mean error, and its root-mean-square error in a change, were: density 3% low and 4% (32 cases, and 1 with no value); Young's modulus 14% low and 20% (32 cases); index 7% high and 11% (18 cases); dielectric constant κ 4% high and 24% (8 cases, and 2 with no value); Tauc gap 22% low and 29% (27 cases). Over amorphous materials of all sorts, they were 1% high and 2% for 50 bond lengths, and 1% high and 13% for 53 coordination numbers. Between like materials the Tauc gap did no better than predicting no change. There were too few cases to judge dielectric constant κ. No formation energy or thermal conductivity was compared.", "properties": {"density": {"bar": "met", "least_change_taken_as_resolved": "10%"}, "Young's modulus": {"bar": "missed, with an error in a change of 20%, against a bar of 13% and 44% for predicting no change", "least_change_taken_as_resolved": "22%"}, "refractive index": {"bar": "missed, with an error in a change of 11%, against a bar of 3.5% and 22% for predicting no change", "least_change_taken_as_resolved": "13%"}, "mean bond length": {"bar": "missed, with an error in a change of 2.7% among films, against a bar of 2% and 22% for predicting no change", "least_change_taken_as_resolved": "4%"}, "mean coordination number": {"bar": "missed, with an error in a change of 13% (15% among films), against a bar of 10% and 69% for predicting no change", "least_change_taken_as_resolved": "17%"}}, "failed": {"Tauc gap, between like materials": "an error in a change of 29%, against a bar of 9% and 24% for predicting no change"}}, "caution": "Some of these results are doubtful; see the notes after them.", "atoms_in_the_cell": {"Ge": 23, "S": 36, "Te": 41}, "density_g_per_cm3": 4.215, "youngs_modulus_gpa": 20.86, "mean_coordination": 2.5, "mean_bond_length_angstrom": 2.446, "formation_energy_ev_per_atom": -0.119, "bulk_modulus_gpa": 15.224, "shear_modulus_gpa": 8.202, "failures": [], "structure_from_the_learned_potential": {"cubic_cell_side_angstrom": 14.536, "positions_angstrom": {"Ge": [[0.257, 11.836, 12.489], [6.316, 0.593, 12.716], [11.498, 12.501, 13.022], [6.397, 10.947, 8.228], [3.466, 12.347, 7.34], [1.461, 9.137, 14.047], [3.038, 14.253, 12.373], [11.999, 1.306, 12.415], [0.881, 2.435, 12.824], [3.728, 4.676, 8.594], [8.271, 8.577, 10.16], [12.731, 4.602, 12.902], [6.098, 3.345, 6.49], [11.524, 8.199, 8.156], [9.002, 14.418, 11.809], [4.092, 2.836, 11.464], [12.031, 6.074, 9.976], [5.775, 6.037, 13.434], [4.73, 8.048, 9.794], [13.727, 11.016, 1.171], [4.189, 8.932, 13.128], [3.245, 1.67, 6.893], [9.92, 6.524, 12.548]], "S": [[9.999, 5.419, 10.616], [3.153, 10.578, 14.241], [4.131, 9.76, 11.059], [11.692, 14.439, 14.132], [5.357, 1.53, 7.581], [12.395, 8.265, 10.208], [10.666, 0.854, 10.688], [7.477, 10.665, 10.164], [12.979, 12.478, 11.372], [14.341, 3.795, 14.243], [4.912, 13.498, 13.332], [6.203, 8.366, 13.719], [9.557, 12.264, 11.974], [9.416, 8.673, 12.079], [3.594, 0.878, 10.57], [1.978, 12.601, 11.309], [5.084, 12.622, 8.866], [0.331, 9.07, 1.432], [13.58, 4.761, 10.834], [8.262, 0.574, 13.809], [11.104, 3.154, 13.272], [11.984, 6.599, 13.532], [9.246, 8.209, 8.171], [5.46, 2.597, 13.201], [12.059, 6.024, 7.759], [7.137, 0.205, 10.658], [2.647, 7.323, 13.563], [2.127, 3.212, 8.162], [1.983, 0.878, 13.981], [4.807, 5.19, 6.732], [0.192, 9.625, 12.294], [5.297, 4.019, 10.059], [6.666, 6.991, 10.286], [0.366, 12.555, 0.052], [2.218, 3.939, 11.872], [14.01, 1.392, 11.421]], "Te": [[5.036, 8.923, 7.37], [6.612, 8.744, 4.152], [1.349, 5.402, 2.136], [14.056, 11.312, 8.265], [8.003, 11.474, 6.285], [2.552, 6.689, 9.628], [12.987, 0.188, 7.435], [8.383, 4.127, 7.295], [1.797, 14.238, 7.681], [11.87, 8.314, 3.047], [5.53, 11.781, 1.797], [3.144, 2.252, 4.32], [11.366, 4.174, 3.06], [0.931, 7.892, 5.346], [9.958, 8.071, 4.987], [10.999, 13.485, 5.963], [12.559, 2.856, 7.12], [7.497, 14.271, 3.289], [9.517, 12.529, 2.505], [4.439, 9.247, 2.614], [8.77, 5.772, 3.895], [3.314, 3.754, 1.126], [9.777, 12.44, 8.219], [4.666, 12.595, 5.044], [0.76, 13.958, 3.485], [9.346, 1.919, 3.744], [0.162, 3.367, 5.391], [3.005, 6.635, 3.954], [13.262, 12.119, 3.475], [2.484, 11.698, 3.693], [9.274, 1.615, 6.518], [13.367, 6.282, 4.281], [5.459, 5.502, 1.552], [5.888, 2.613, 3.994], [11.502, 10.406, 14.525], [7.916, 11.085, 0.741], [13.576, 2.406, 3.075], [7.915, 7.524, 1.891], [2.086, 10.189, 7.87], [12.697, 9.779, 6.432], [8.323, 5.319, 14.157]]}}, "structure_relaxed_by_dft": {"cubic_cell_side_angstrom": 14.696, "positions_angstrom": {"Ge": [[0.213, 11.962, 12.639], [6.262, 0.562, 12.872], [11.604, 12.642, 13.247], [6.493, 11.093, 8.337], [3.555, 12.484, 7.344], [1.546, 9.299, 14.171], [2.969, 14.41, 12.447], [12.042, 1.31, 12.597], [0.794, 2.461, 12.897], [3.792, 4.654, 8.629], [8.41, 8.674, 10.238], [12.814, 4.627, 13.02], [6.13, 3.294, 6.513], [11.671, 8.313, 8.251], [9.005, 14.507, 12.068], [4.058, 2.801, 11.504], [12.131, 6.153, 10.063], [5.856, 6.136, 13.584], [4.892, 8.114, 9.87], [13.977, 11.177, 1.231], [4.296, 9.05, 13.236], [3.233, 1.639, 6.888], [10.021, 6.603, 12.645]], "S": [[10.094, 5.485, 10.714], [3.253, 10.747, 14.291], [4.178, 9.81, 11.132], [11.785, 14.61, 14.334], [5.34, 1.488, 7.605], [12.529, 8.346, 10.314], [10.659, 0.792, 10.925], [7.595, 10.771, 10.268], [13.05, 12.571, 11.55], [14.454, 3.823, 14.349], [4.809, 13.656, 13.492], [6.316, 8.483, 13.824], [9.609, 12.36, 12.283], [9.559, 8.762, 12.17], [3.591, 0.82, 10.618], [1.899, 12.749, 11.401], [5.093, 12.703, 8.988], [0.459, 9.236, 1.42], [13.663, 4.82, 10.95], [8.177, 0.499, 14.044], [11.17, 3.187, 13.419], [12.082, 6.635, 13.658], [9.39, 8.334, 8.234], [5.417, 2.604, 13.275], [12.15, 6.122, 7.839], [7.152, 0.084, 10.86], [2.73, 7.466, 13.718], [2.161, 3.209, 8.187], [1.944, 0.926, 14.045], [4.866, 5.165, 6.754], [0.193, 9.743, 12.457], [5.334, 3.948, 10.117], [6.817, 7.057, 10.4], [0.389, 12.721, 0.027], [2.153, 3.907, 11.854], [14.032, 1.41, 11.542]], "Te": [[5.307, 8.973, 7.443], [6.461, 8.695, 4.169], [1.294, 5.407, 2.233], [14.427, 11.342, 8.382], [8.086, 11.813, 6.417], [2.728, 6.71, 9.736], [13.08, 0.294, 8.045], [8.428, 3.995, 7.351], [1.741, 14.3, 7.545], [12.113, 8.355, 2.946], [5.747, 11.916, 1.671], [3.156, 2.311, 4.329], [11.411, 4.329, 3.284], [0.948, 8.155, 5.31], [10.187, 8.529, 4.871], [11.396, 13.642, 6.267], [12.764, 2.89, 7.437], [7.54, 14.498, 3.218], [9.685, 12.87, 2.541], [4.408, 9.394, 2.554], [8.987, 6.043, 4.126], [3.24, 3.938, 0.922], [9.963, 12.491, 8.362], [4.882, 12.773, 5.116], [0.826, 14.25, 3.467], [9.444, 1.907, 3.843], [0.076, 3.264, 5.53], [2.968, 6.893, 3.827], [13.625, 12.262, 3.578], [2.72, 12.046, 3.578], [9.404, 1.503, 6.591], [13.536, 6.414, 4.361], [5.45, 5.557, 1.566], [5.943, 2.612, 4.0], [11.711, 10.56, 0.085], [8.202, 11.082, 1.032], [13.508, 2.285, 3.306], [7.897, 7.453, 1.985], [2.245, 10.263, 7.893], [12.88, 9.891, 6.562], [8.41, 5.409, 14.258]]}}, "notes_on_the_results": {"known_limit": "A later test found that the cells of amorphous Ge₂₃Te₄₁S₃₆ have partly unmixed. On average, Te is 67% of the atoms in a cell's richer half and 20% in the other, where a random mix would give about 49% and 33%. The means over the cells may therefore depend on their size, and needn't be a uniform film's. "}, "run_times": ["melt and quench on a learned NEP in LAMMPS, and an anneal on PET-MAD-S 1.6, 6 runs (100 atoms): 942 to 2,026 s each on 4 vCPUs (AMD EPYC).", "r²SCAN+rVV10 relaxation in VASP, 6 runs (100 atoms): 963 to 1,762 s each on 16 vCPUs (AMD EPYC, Intel Xeon).", "r²SCAN response to a field in VASP, 3 runs (100 atoms): 3,337 to 8,809 s each on 16 vCPUs (AMD EPYC).", "r²SCAN+rVV10 elastic constants in VASP, 6 runs (100 atoms): 869 to 1,683 s each on 16 vCPUs (AMD EPYC, Intel Xeon).", "HSE06 levels in VASP, 4 runs (100 atoms): 149 to 265 s each on 16 vCPUs (AMD EPYC).", "r²SCAN optical spectrum in VASP, 4 runs (100 atoms): 633 to 903 s each on 16 vCPUs (AMD EPYC).", "r²SCAN+rVV10 force constants in VASP, 2 runs (100 atoms): 639 to 1,025 s each on 16 vCPUs (AMD EPYC, Intel Xeon).", "r²SCAN response to a field in VASP, with no result: 5,976 s on 16 vCPUs (Intel Xeon)."]}